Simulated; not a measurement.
{"formula": "C14H9Cl3N2OS", "space_group": "P-1", "property": "refractive index and optical absorption", "method": {"name": "r²SCAN+rVV10 by independent particles, moved to HSE06's gap, without excitons, local fields, phonons or spin–orbit coupling", "program": "dft", "known_error": "In our tests on three crystals of molecules or rare-gas atoms the refractive index was 6 to 9% too high, partly because their relaxed cells are denser than the measured ones."}, "notes": ["Local fields, which are strong in a molecule or a molecular ion, would lower the index most along its bonds, and can halve the birefringence, though they hardly changed a carbonate's.", "The onsets rest on HSE06's gap, which is too narrow in such crystals, and leave out excitons, which lower a real edge and so take back much of that error, or reverse it. In our two tests, that gap lay 0.3 and 0.4 eV above the measured edge of absorption.", "Coordinates of k are in the reciprocal axes of the conventional cell.", "The remaining notes are on the crystal's structure and ground state.", "In a crystal of molecules, the gap in r²SCAN+rVV10 was typically 35 to 45% narrower than by G₀W₀ in our tests."], "values": {"refractive_index_at_long_wavelengths": 1.82, "electronic_permittivity": 3.3, "refractive_index_at_589_nm": 1.87, "refractive_index_at_589_nm_by_polarisation": {"at 16° from b": 1.74, "at 43° from a": 1.88, "at 29° from c": 1.99}, "birefringence_at_long_wavelengths": 0.234, "birefringence_at_589_nm": 0.251, "abbe_number": 21, "onset_of_direct_absorption_at_1_per_μm_eV": 4.11, "onset_above_band_gap_eV": 0.05, "onset_of_direct_absorption_at_10_per_μm_eV": 4.18, "direct_absorption_at_589_nm_per_μm": 0, "efficiency_of_an_ideal_solar_cell_0.5_μm_thick_by_direct_absorption_percent": 0.0}, "structure": {"cell": {"a": 7.116, "b": 8.525, "c": 12.665, "alpha": 78.66, "beta": 76.67, "gamma": 82.54}, "sites": [["C", "2i", 0.0054, 0.28, 0.3294], ["C", "2i", 0.0477, 0.6898, 0.772], ["C", "2i", 0.1071, 0.8124, 0.5818], ["C", "2i", 0.2126, 0.7482, 0.7862], ["C", "2i", 0.2189, 0.278, 0.7548], ["C", "2i", 0.2717, 0.8733, 0.5933], ["C", "2i", 0.2706, 0.8318, 0.0568], ["C", "2i", 0.2802, 0.7107, 0.8931], ["C", "2i", 0.3109, 0.2611, 0.8422], ["C", "2i", 0.3235, 0.8397, 0.695], ["C", "2i", 0.325, 0.3191, 0.6485], ["C", "2i", 0.3894, 0.6717, 0.2847], ["C", "2i", 0.4802, 0.6553, 0.3727], ["C", "2i", 0.4939, 0.7141, 0.1777], ["H", "2i", 0.0664, 0.8376, 0.5024], ["H", "2i", 0.0678, 0.2566, 0.7692], ["H", "2i", 0.1354, 0.3263, 0.3368], ["H", "2i", 0.1054, 0.9065, 0.9396], ["H", "2i", 0.2319, 0.2284, 0.9263], ["H", "2i", 0.2378, 0.6505, 0.2994], ["H", "2i", 0.3588, 0.9454, 0.5238], ["H", "2i", 0.4007, 0.6227, 0.4564], ["H", "2i", 0.4594, 0.6375, 0.0362], ["O", "2i", 0.3929, 0.5934, 0.913], ["N", "2i", 0.2118, 0.8206, 0.9614], ["N", "2i", 0.4084, 0.7216, 0.0857], ["S", "2i", 0.1698, 0.9819, 0.125], ["Cl", "2i", 0.0984, 0.4184, 0.1163], ["Cl", "2i", 0.209, 0.3381, 0.539], ["Cl", "2i", 0.4709, 0.0874, 0.2886]], "relaxed_in": "r²SCAN+rVV10", "starting_structure": "a measured one from the Crystallography Open Database"}, "ground_state": {"method": "r²SCAN+rVV10", "program": "dft", "energy_above_hull_meV_per_atom": 292, "magnetic_order": "none"}, "notes_on_the_results": {"notes": ["Every transition is moved up by 0.87 eV, which makes the least direct gap 4.07 eV, as in HSE06. That is also its band gap, to within 0.02 eV.", "The transition across r²SCAN+rVV10's least direct gap, at the zone-boundary point k = (0, 0.5, 0), is forbidden or nearly so: its Kane energy 2|p|²/m is under 0.01 eV. The first transition at that point whose mean Kane energy is 1 eV or more lies 0.73 eV higher.", "Some polarisation reaches 1 per μm at 4.08 eV, and each has done so by 4.41 eV. But they don't all reach it at once until 4.70 eV.", "Up to 11 eV, the mean ε₂, smoothed by 0.1 eV, has 7 peaks, of which the lowest in energy and the most prominent are 1.6 at 4.5 eV, 4.5 at 5.4 eV, 5.5 at 5.9 eV and 2.4 at 10.3 eV.", "The remaining notes are on the crystal's structure and ground state.", "Its volume ends 5% smaller than in the measured structure from which it began. The calculation leaves out thermal and zero-point expansion."]}, "run_times": {"this_property": ["HSE06 single point with band energies (60 atoms, 12 k-points, bands at 6 k-points): 50 s on 32 vCPUs (Intel Xeon).", "r²SCAN+rVV10 single point with independent-particle optics (60 atoms, 24 k-points, 271 bands, k·p interpolation between the k-points): 88 s on 16 vCPUs (Intel Xeon).", "r²SCAN+rVV10 single point with independent-particle optics (60 atoms, 24 k-points, 1 k-point for the optics, 89 empty bands): 61 s on 16 vCPUs (Intel Xeon).", "Together these used 66 vCPU-minutes."]}}